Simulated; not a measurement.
{"formula": "Cs2HgSn3S8", "space_group": "P2_12_12_1", "property": "the band gap in LAK, TASK, mTASK or HLE17, semilocal stand-ins for a hybrid", "method": {"name": "a meta-GGA made for gaps, starting from the crystal as relaxed in r²SCAN+rVV10", "program": "VASP 6.6.1", "settings": {"functional": "LAK"}, "run_in": "LAK", "in_general": "Each meta-GGA is self-consistent on the ground state's structure and magnetic order, without spin–orbit coupling. Against measured gaps, our mean signed errors for s–p semiconductors and for insulators over 4.5 eV were: TASK +0.1 and −0.5 eV, mTASK +0.4 and +0.5, LAK −0.2 and −2.4, HLE17 −0.3 and −1.7, and r²SCAN −0.6 and −2.5. All were low for oxides with empty d shells, and TASK averaged −0.7 in oxides and fluorides. VASP gives the levels, and our own scripts find the band edges. Any check in GPAW calls Libxc through a wrapper of our own for LAK and HLE17, and makes some of its PAW files afresh."}, "structure": {"cell": {"a": 7.676, "b": 12.216, "c": 17.966}, "sites": [["Cs", "4a", 0.2353, 0.1836, 0.1594], ["Cs", "4a", 0.2468, 0.1297, 0.5515], ["Hg", "4a", 0.0262, 0.9956, 0.3488], ["Sn", "4a", 0.0147, 0.4787, 0.653], ["Sn", "4a", 0.2318, 0.4242, 0.9845], ["Sn", "4a", 0.2364, 0.4487, 0.322], ["S", "4a", 0.0059, 0.1013, 0.7385], ["S", "4a", 0.0018, 0.614, 0.5518], ["S", "4a", 0.0246, 0.8815, 0.2283], ["S", "4a", 0.0334, 0.8687, 0.4617], ["S", "4a", 0.2305, 0.8625, 0.8528], ["S", "4a", 0.2316, 0.6282, 0.1594], ["S", "4a", 0.2365, 0.6178, 0.9506], ["S", "4a", 0.2421, 0.6422, 0.3575]], "relaxed_in": "r²SCAN+rVV10", "starting_structure": "a measured one from the Crystallography Open Database"}, "values": {"band_gap_in_LAK_in_eV": 2.3, "excess_of_the_least_direct_gap_over_the_band_gap_in_LAK_in_eV": 0}, "notes_on_the_results": {"notes": ["Band gap in LAK, by VASP, on the structure that r²SCAN+rVV10 gave: 2.30 eV, direct, at Γ.", "Band gap in r²SCAN+rVV10 itself, by our DFT code in the ground state: 1.99 eV, direct, at Γ."]}, "run_times": {"this_calculation": ["VASP, LAK ground state and band-edge search (56 atoms, 8 k-points): 2.2 h on 16 vCPUs (Intel Xeon)."]}}